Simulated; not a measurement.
{"formula": "Sc3Au4Ge2Si2", "space_group": "Immm", "property": "optical response and colour of a metal", "method": {"name": "r²SCAN", "program": "dft", "known_error": "In our tests on 21 metals, its reflectance near 633 nm missed the measured one by 4 percentage points in the median, but by 19 to 28 in copper, TiN and AuAl₂, and in an earlier test by 38 in VN."}, "notes": ["The spectrum is that of independent particles, without local fields or spin–orbit coupling. The free electrons' damping isn't calculated, but taken as 0.1 eV. The transitions between bands are smeared by 0.1 eV, and their lifetimes, which would smooth peaks and dips, are left out.", "A reflectance is a flat surface's at normal incidence, and the colour is that of its mirror reflection in daylight. They and ε are means over polarisations. The film is free-standing and has that mean ε, and the sunlight is AM1.5G. The sphere is far smaller than the wavelength, and a value for a range is a mean over photon energy.", "r²SCAN puts the filled d bands of Au too high, so any transitions from them begin too low, in a true metal by some tenths of an eV.", "The lowest plasmon is taken as the first energy at which ε₁ rises through zero with an ε₂ under 2, or under 5 if that zero is sharp. The strongest peak of energy loss can lie far higher. Over 8 eV ε₁ often grazes zero, so the plasmon can be many eV wide, and another zero could have counted. Its energy hasn't been tested against measurement."], "structure": {"cell": {"a": 4.12, "b": 6.846, "c": 13.964}, "sites": [["Sc", "2a", 0, 0, 0], ["Sc", "4j", 0.5, 0, 0.3772], ["Au", "8l", 0, 0.2956, 0.3282], ["Ge", "4h", 0, 0.1855, 0.5], ["Si", "4i", 0, 0, 0.2164]], "relaxed_in": "r²SCAN", "starting_structure": "a calculated one from the Open Quantum Materials Database"}, "values": {"unscreened_plasma_energy_of_free_electrons_eV": 2.79, "least_unscreened_plasma_energy_over_polarisations_eV": 1.98, "polarisation_of_plasmon_and_onset": "along a", "lowest_plasmon_eV": 15.64, "interband_onset_eV": null, "reflectance_percent": {"450 nm": 51, "550 nm": 53, "633 nm": 51, "650 nm": 51}, "permittivity_at_633_nm": {"ε1": 9.8, "ε2": 23}, "interband_ε2": {"0.5 eV": 40, "0.75 eV": 22, "1 eV": 21, "1.25 eV": 19, "1.5 eV": 21, "2 eV": 23, "3 eV": 19, "5 eV": 7.9}, "colour_CIELAB": {"L*": 77, "a*": -1, "b*": 1, "C*": 2}, "sunlight_absorbed_by_an_opaque_piece_percent": 48, "daylight_through_a_10_nm_film_percent": 19, "width_of_hyperbolic_range_eV": 0.0, "absorption_of_a_small_sphere_in_water_um2_per_um3": {"400 to 700 nm": 11, "700 to 1350 nm": 4.4}, "mean_interband_ε2_from_800_to_2500_nm": 23}, "ground_state": {"method": "r²SCAN", "program": "dft", "energy_above_hull_meV_per_atom": 80, "magnetic_order": "none"}, "notes_on_the_results": {"notes": ["The free electrons' plasma energy is 2.79 eV (3.7 along a, 2.5 along b and 2.0 along c). The plasmon is given for light polarised along a, where the crystal conducts best. That polarisation's ε₁ first rises through zero at 1.10 eV, but with an ε₂ of 16 that is too damped to count as a plasmon. The lowest zero that is sharp, or has little loss, is the plasmon at 15.64 eV.", "Up to 8 eV, the mean ε₂ of the transitions between bands has a local peak of 24 at 1.8 eV. For light polarised along a, the ε₂ of the transitions between bands is already over 1 at 0.3 eV, the lowest energy that is looked at, so no onset is given. A clear window, in which it stays under 1 just above the plasmon, is looked for only where the plasmon lies under 5 eV.", "At 633 nm, depending on the polarisation, it reflects 49% along a, 47% along b and 57% along c, a contrast of 10 points.", "The absorption of a small sphere of it in water has no strong, clear peak between 0.5 and 5 eV, but rises to 68 μm² per μm³ by 5 eV. The sphere's plasmon needs ε₁ near −3.5 and a small ε₂.", "From 0.3 eV, the lowest energy that is looked at, to 1.09 eV, ε₁ is negative for one polarisation and positive for another, and that is the widest of several such stretches. But to count as hyperbolic it has to be larger in size than ε₂ in both, and no such range is 0.05 eV wide. Within that stretch it comes nearest at 0.69 eV, where ε is −23 + 32i along a, 11 + 20i along b and 20 + 27i along c."]}, "run_times": {"this_property": ["r²SCAN single point with independent-particle optics (11 atoms, 432 k-points, 146 bands, k·p interpolation between the k-points): 1.9 min on 4 vCPUs (AMD EPYC)."]}}